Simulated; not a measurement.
{"step": "IrCl* → Ir* + Cl*", "covered_by": "I*, 6 in the cell, or 5.8 a nm²", "face": "Ir(111)", "about": "Part of a network of reactions for the thermal atomic layer deposition of Ir on itself. The slab was cut from the crystal at rev-vdW-DF2's lattice (a = 3.859 Å), and is 11.1 Å thick, with its lowest 67% of atoms held. In rev-vdW-DF2's tests of this slab with Cl, CO and an adatom, a finer k-mesh than the energies' moved an energy of adsorption by up to 0.02 eV (1.0%), a wider cell (where the site was the same) by 0.05 eV (2.3%), and more held layers by 0.06 eV (2.9%), where the percentages are of those energies' mean size.", "method": "Plane-wave PAW DFT in our DFT code. rev-vdW-DF2 made the structures and vibrations, from starts that learned potentials proposed, and r²SCAN+rVV10, optB88-vdW and RPBE are single points on those structures. optB88-vdW is close kin to rev-vdW-DF2, so their agreement shows little. RPBE has no dispersion, so it binds large fragments too weakly, to the slab and to each other. A star marks what is adsorbed. Energies are electronic, with no zero-point energy unless they say so. PET-MAD ran with D3 dispersion. The slab is Ir96, with its lowest 64 atoms held, in a cell of 1.03 nm² by 27.5 Å, with a dipole correction. Its k-mesh is 2×2 shifted for structures and 3×3 shifted for energies, which are extrapolated from a Gaussian smearing of 0.2 eV. Each energy had a search for lower electronic states. rev-vdW-DF2's also tested for a magnet, and the other methods have spin only where it found one. In a bond or a structure the slab's atoms are marked (s) and the layer's (l), and z is from the slab's highest atom under the layer alone. Atoms count as bonded within 1.22 times the sum of their covalent radii plus 0.1 Å, and hollows of different stacking aren't told apart. Wavenumbers are with the slab held still, so by the reduced mass the stretch of a bond to one of its atoms is too low, by up to about half where that atom is much the lighter. The layer is held still too, so the stretch of a heavy atom's bond to one of its light atoms can be several times too low. The layer's copies are spectators, and whatever the equation names is added to them. Every structure has that same count, which stay whole on the slab but are arranged anew, and its energy is taken against the layer alone, as its own search arranged it, which needn't be the lowest way. What is added can squeeze the spectators into the rest of a small cell, which can cost more than on a wide face at this coverage. Only a metal atom that is added, bare or in a complex, may bond to spectators, and not if one of its ligands is their like. Any other bond to one counts as another species, and so as another step. Whether such a layer would form, or last at a process's temperature, isn't tested here. Each reactant and product is at its lowest found, in a cell of its own with the whole layer.", "the_layer_alone_in_rev-vdW-DF2": {"copies_by_their_bonds": {"I to 3 Ir": 4, "I to 2 Ir": 1, "I to 1 Ir": 1}}, "search": "The learned potential PET-MAD began 18 scans and 40 guesses with the bonds half made, tried tops in 64 further arrangements of the spectators, and refined the lowest. DFT tried 3 of its lowest paths, and a lower one may exist. Moves between sites, of the spectators too, are taken to be faster than the step.", "known_errors": ["Against 15 barriers of small molecules on Ru, Rh, Ir and NiAl, derived from measurements (three are those of functionals that match molecular beams, one of them RPBE), the mean absolute error was 0.41 eV (46% of the mean size) in rev-vdW-DF2, 0.50 (55%) in r²SCAN+rVV10, 0.35 (39%) in optB88-vdW and 0.16 (18%) in RPBE. On average rev-vdW-DF2 put the 7 from the gas 0.56 eV (77%) too low, the 5 splittings on the surface 0.29 eV (31%) too low and the 3 recombinations 0.28 eV (22%) too high. In rev-vdW-DF2, 29 differences between them of over 0.2 eV (0.87 on average) were 58% off, and 86% had the right sign. So rev-vdW-DF2 missed our pass mark (0.2 eV and 25%, with differences under 50% off and 85% right in sign). RPBE met it. Trends between faces are barely tested. No measured case had a halogen, a precursor or a large ligand, or was on Mo or a silicide.", "In all 26 whole reactions that were checked against tabulated enthalpies (of metal halides, carbonyls and RuO₄), all four methods put the way from the gaseous precursor to the film too far uphill, by a mean 1.6 to 1.9 eV a molecule (47% to 57% of the mean size). Their spread doesn't show this error, and how it's shared among the steps is unknown.", "That check is of clean faces. Among spectators only two values were checked, water's binding among O on Ru and CO's barrier to burning among O on Rh (with 0.44 of a layer, against the measured 0.5), and the mean absolute error was 0.18 eV (20% of the mean size) in rev-vdW-DF2, 0.33 (37%) in r²SCAN+rVV10, 0.18 (21%) in optB88-vdW and 0.27 (30%) in RPBE. These are too few for a pass.", "A lower arrangement may exist. A fragment that is no step's reactant has seldom had such a start.", "Of 161 random states and tops on covered faces, a search twice as long from another seed found one lower by over 0.1 eV for 29 (18%), by 1.12 eV at most, and only a higher one for 25. It found one for 1 of the 2 that had none.", "In 14 random cases with no spin in the narrower cells, VASP's r²SCAN+rVV10 gave the saddles' heights over their two ends within 0.008 eV of this program's on average (1.0% of their mean size), and 0.04 eV at worst."], "outcome": "The top is a saddle that was converged on DFT's forces, with a negative curvature along its mode. DFT relaxations from its two sides gave the structures before and after it. Those could stop at 0.05 eV/Å, so either may be a shelf and no true minimum.", "top_above_the_reactants_eV": {"covered": {"rev-vdW-DF2": 0.47, "r²SCAN+rVV10": 0.47, "optB88-vdW": 0.41, "RPBE": 0.74, "range": "0.33 eV, 63% of their mean size (0.06 eV without RPBE)"}, "clean": {"rev-vdW-DF2": 1.1, "r²SCAN+rVV10": 1.14, "optB88-vdW": 1.09, "RPBE": 1.41}}, "top_above_the_products_eV": {"covered": {"rev-vdW-DF2": 0.77, "r²SCAN+rVV10": 0.79, "optB88-vdW": 0.74, "RPBE": 0.82, "range": "0.08 eV, 10% of their mean size (0.05 eV without RPBE)"}, "clean": {"rev-vdW-DF2": 0.24, "r²SCAN+rVV10": 0.29, "optB88-vdW": 0.18, "RPBE": 0.16}}, "reaction_energy_eV": {"covered": {"rev-vdW-DF2": -0.3, "r²SCAN+rVV10": -0.33, "optB88-vdW": -0.33, "RPBE": -0.08, "range": "0.25 eV, 96% of their mean size (0.03 eV without RPBE)", "signs": "agree"}, "clean": {"rev-vdW-DF2": 0.87, "r²SCAN+rVV10": 0.85, "optB88-vdW": 0.91, "RPBE": 1.25}}, "rise_of_the_top_from_the_clean_face_eV": {"rev-vdW-DF2": -0.35, "r²SCAN+rVV10": -0.27, "optB88-vdW": -0.4, "RPBE": -0.18, "range": "0.22 eV, 73% of their mean size (0.13 eV without RPBE)", "signs": "agree"}, "rates": {"about": "By transition-state theory, at kT/h over the highest in free energy of the top and the two sides, with no tunnelling, diffusion or count of equivalent paths. Where two fragments meet, a constant is per site, and is to be multiplied by both coverages. The adsorbate's atoms vibrate harmonically on a rigid slab, with imaginary modes and those under 50 cm⁻¹ raised to that, which understates the entropy of what is loosely bound. They leave out the layer's own vibrations and the entropy of its arrangements.", "°C": [200, 300, 400], "forward": {"rev-vdW-DF2_zero_point_change_to_the_top_eV": -0.01, "rev-vdW-DF2_prefactor_over_the_top_at_300_°C_per_s": "2.7e+12", "log10_rate_constant_per_s": {"rev-vdW-DF2": [7.5, 8.4, 9.0], "r²SCAN+rVV10": [7.5, 8.4, 9.0], "optB88-vdW": [8.1, 8.9, 9.4], "RPBE": [4.7, 6.0, 7.0], "range": [3.4, 2.9, 2.4], "range_without_RPBE": [0.6, 0.5, 0.4]}}, "backward": {"rev-vdW-DF2_zero_point_change_to_the_top_eV": -0.01, "rev-vdW-DF2_prefactor_over_the_top_at_300_°C_per_s": "4.7e+12", "log10_rate_constant_per_s": {"rev-vdW-DF2": [4.6, 6.0, 7.0], "r²SCAN+rVV10": [4.3, 5.8, 6.8], "optB88-vdW": [4.9, 6.3, 7.3], "RPBE": [4.1, 5.6, 6.7], "range": [0.8, 0.7, 0.6], "range_without_RPBE": [0.6, 0.5, 0.5]}}}, "in_rev-vdW-DF2": {"apart": {"IrCl*": "Ir to 3 Ir; Ir to a spectator's I (×3)", "Ir*": "Ir to 3 Ir; Ir to a spectator's I (×3)", "Cl*": "Cl to 1 Ir"}, "along_the_path": {"before": {"eV_against_the_top_on_the_structures_mesh": -0.04, "parting_Ir1–Cl2_Å": 2.44, "bonded": "Ir to 2 Ir; Cl to 1 Ir; Ir to a spectator's I (×3)"}, "top": {"eV_against_the_top_on_the_structures_mesh": 0.0, "parting_Ir1–Cl2_Å": 2.77, "bonded": "Ir to 2 Ir; Cl to 1 Ir; Ir to a spectator's I (×3)"}, "after": {"eV_against_the_top_on_the_structures_mesh": -0.52, "parting_Ir1–Cl2_Å": 4.14, "bonded": "Ir to 3 Ir; Cl to 1 Ir; Ir to a spectator's I (×3)"}}, "at_the_top": {"bonds_to_the_slab_Å": {"Ir1–Ir(s)": [2.61, 2.66], "Cl2–Ir(s)": [2.48]}, "own_bonds_Å": {"Ir1–Cl2": 2.77}, "bader_charge_e": -0.38, "bader_charges_e": {"Ir1": 0.04, "Cl2": -0.42}, "work_function_eV": {"the_layer_alone": 4.55, "with_it": 4.62}, "wavenumbers_cm-1": "72i 89 107 116 126 188", "to_the_nearest_spectators_Å": ["Ir1–I(l) 2.68", "Ir1–I(l) 2.68", "Ir1–I(l) 2.70"], "structure_Å": "Ir1 0.00 0.00 2.06; Cl2 2.66 0.73 2.30; Ir(s) -0.62 -1.27 -0.19; Ir(s) 0.74 1.09 -0.20; Ir(s) 3.43 1.07 -0.03; I(l) -0.59 2.57 2.56; I(l) -2.52 -0.77 2.56; I(l) 0.87 -2.52 2.48"}}, "run_times": ["a search for a fragment's layers with the learned potential PET-MAD (106 atoms): 1,643 s on 16 vCPUs (AMD EPYC).", "anneals by molecular dynamics, and relaxations with a learned potential, and not DFT (102 atoms): 94 s on one shared H100.", "relaxations with a learned potential, and not DFT (102 atoms): 1 s on one shared H100.", "rev-vdW-DF2 relaxation of a slab in our DFT code, 4 runs (102 atoms): 122 to 222 s each on 16 vCPUs (AMD EPYC).", "rev-vdW-DF2 single point on a slab in our DFT code, with a search for lower electronic states, 3 runs (102 to 104 atoms): 68 to 807 s each on 16 vCPUs (AMD EPYC, Intel Xeon).", "a search for a fragment's poses with the learned potential PET-MAD (98 atoms): 146 s on 16 vCPUs (AMD EPYC).", "a search for a step's saddles with the learned potential PET-MAD, 2 runs (98 to 104 atoms): 763 to 2,068 s each on 16 vCPUs (AMD EPYC, Intel Xeon).", "a search for a fragment's poses among spectators with the learned potential PET-MAD (104 atoms): 442 s on 16 vCPUs (Intel Xeon).", "rev-vdW-DF2 search for a saddle and its ends in our DFT code, with the learned potential PET-MAD choosing the steps (104 atoms): 1,846 s on 16 vCPUs (Intel Xeon).", "r²SCAN+rVV10 single point on a slab in our DFT code, with a search for lower electronic states, 2 runs (102 to 104 atoms): 284 to 312 s each on 16 vCPUs (AMD EPYC).", "optB88-vdW single point on a slab in our DFT code, with a search for lower electronic states, 2 runs (102 to 104 atoms): 93 to 108 s each on 16 vCPUs (AMD EPYC).", "RPBE single point on a slab in our DFT code, with a search for lower electronic states, 2 runs (102 to 104 atoms): 84 to 91 s each on 16 vCPUs (AMD EPYC).", "rev-vdW-DF2 force constants of an adsorbate by finite differences in our DFT code (104 atoms): 1,182 s on 16 vCPUs (Intel Xeon)."]}